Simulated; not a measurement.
{"formula": "Cu2MgSnSe4", "space_group": "P-42m", "property": "lattice thermal conductivity", "of": {"temperature_K": 600}, "method": {"name": "the phonons' Boltzmann equation with three-phonon, four-phonon and isotope scattering but none by electrons, and wave-like tunnelling between branches, on forces from r²SCAN", "program": "The DFT code, phono3py 4.13 and FourPhonon 1.3, with our own scripts for the force constants", "known_error": "In our tests near 300 K, some in PBEsol, crystals that were too anharmonic for this method or had imaginary modes came out at 0.3 to 4 times the measured value."}, "notes": ["The crystal is taken as perfectly ordered, and any mixing of its elements on one kind of site, as in a solid solution, would usually lower the conductivity, and greatly if their masses differ widely.", "In r²SCAN the crystal has no gap, or one of under 0.1 eV. Heat that electrons carry, which is most of a good metal's, is left out, and so is their scattering of phonons. In our test, InAs, InSb and black phosphorus, whose calculated gaps are under 0.1 eV, came within 13% of their measured conductivities. Cu, TiC and θ-TaN came within 15% of the lattice's part in published calculations that have that scattering, but W was 4 times as high. Al was about 2 to 3.5 times as high as published even without it. TiN, HfN, TaC and NbC, which were checked for their high values, were 4 to 9 times as high as published lattice parts.", "The supercells' electrons are smeared by 0.2 eV, which weakens any anomaly that comes from the Fermi surface.", "Wavevectors q are in the reciprocal axes of the conventional cell.", "The values leave out spin–orbit coupling.", "The remaining notes are on the crystal's structure and ground state.", "r²SCAN puts Cu's and Ag's filled d levels too high, so such a compound's gap is typically 0.6 to 1.1 eV too narrow, and can close."], "caution": "Some of these results are doubtful; see the notes after them.", "structure": {"cell": {"a": 5.795, "c": 5.714}, "sites": [["Cu", "2e", 0.5, 0, 0], ["Mg", "1b", 0.5, 0.5, 0.5], ["Sn", "1c", 0, 0, 0.5], ["Se", "4n", 0.2518, 0.2518, 0.2259]], "relaxed_in": "r²SCAN", "starting_structure": "a calculated one from the Open Quantum Materials Database"}, "values": {"conductivity_W_per_m_K": null}, "ground_state": {"method": "r²SCAN", "program": "dft", "energy_above_hull_meV_per_atom": 25, "magnetic_order": "none"}, "notes_on_the_results": {"notes": ["The conductivity isn't settled, since in displacements as large as thermal motion's at 600 K the cubic forces are 33.3% of the harmonic ones, and we trust force constants of the lattice at rest only up to 30%. Its phonons' widths are on average 6.2% of their frequencies. The fitted force constants give no imaginary phonon.", "The solution itself came to 2.25 W/(m K), as a mean over directions. That and the figures below may be far off, and count as no values. In our tests, crystals that were too anharmonic mostly came out at 0.4 to 0.9 times their measured conductivities, but CuI at 4 times. The force constants were fitted to the forces in 140 randomly displaced supercells, without the long-range forces of Born charges, which need a gap.", "By direction, the solution came to 2.35 W/(m K) in the plane of a and b, and 2.06 along c.", "The heat capacity is 1.70 MJ/(m³ K). In displacements as large as classical thermal motion's, the cubic forces are 33% of the harmonic ones. The strongest bonds set that figure, which says little of a loosely held atom. Over all the modes, most of which carry little heat, the phonons' widths are on average 6.2% of their frequencies, and would be 3.2% without four-phonon scattering. Four-phonon collisions make 29% of the scattering of those that carry the heat.", "Half of the heat is carried by phonons below 31 cm⁻¹, and nine tenths below 69, in a spectrum that reaches 311 and whose widest gap runs from 230 to 274. Half is carried by free paths of over 59 nm, in modes that hold 0.47% of the heat capacity. Half is carried by phonons that are faster than 2.0 km/s, and half by those that live longer than 25 ps. These medians follow whichever modes still carry the heat, so more scattering can raise them.", "By frequency, 25% of the heat is carried below 20 cm⁻¹, and from there, in steps of 10 cm⁻¹, the shares are 24, 20, 10, 6, 6, 4 and 2%, with 4% above 90. By branch, counted from the lowest at each wavevector, the first 6 carry 34, 29, 20, 2, 2 and 3%, and the other 18 together 10%.", "These are the 8 modes with the largest shares of the heat on this mesh of 1,331 wavevectors, each with its number of equivalent wavevectors, its frequency, speed and lifetime, and their joint share: branch 3 at q = (1/11, 0, 0), ×4, 20 cm⁻¹, 3.9 km/s, 53 ps, 4.4%; branch 1 at q = (1/11, 0, 0), ×4, 13 cm⁻¹, 2.3 km/s, 130 ps, 4.0%; branch 3 at q = (1/11, 0, 1/11), ×8, 31 cm⁻¹, 4.0 km/s, 25 ps, 4.0%; branch 2 at q = (1/11, 0, 0), ×4, 13 cm⁻¹, 2.5 km/s, 100 ps, 3.5%; branch 1 at q = (1/11, 0, 1/11), ×8, 12 cm⁻¹, 1.6 km/s, 140 ps, 3.5%; branch 2 at q = (1/11, 0, 1/11), ×8, 18 cm⁻¹, 2.4 km/s, 57 ps, 3.2%; branch 3 at q = (0, 0, 1/11), ×2, 20 cm⁻¹, 3.8 km/s, 70 ps, 2.9%; branch 2 at q = (1/11, 1/11, 1/11), ×8, 17 cm⁻¹, 1.9 km/s, 65 ps, 2.0%. The modes nearest Γ also stand for the longer waves that the mesh misses, so their shares, and those of the lowest frequencies, depend on the mesh. The four-phonon rates are sampled at random, so the lifetime and share of a mode that is scattered mostly that way can be far off.", "It would be 41% higher without four-phonon scattering, the same with one isotope of each element, and 1% lower by relaxation times, which treat every collision as resisting the flow. Tunnelling between modes gives 6% of it, or 0.14 W/(m K), which is left out of the shares of the heat above. Our own correction for the longest sound waves, which phono3py's mesh samples poorly, gives 14% of the conductivity. In grains of 100 nm, whose walls scatter every phonon, it is 1.41 W/(m K), or 63% as much. Of the heat in those grains, tunnelling aside, half is carried below 40 cm⁻¹ and nine tenths below 80, and the lowest three branches carry 72%. With the bulk crystal's tunnelling, the conductivity within such a grain is 1.51 W/(m K) along a, 1.51 along b and 1.22 along c. Tunnelling isn't calculated again for the mean values without four-phonon scattering, with one isotope of each element and in grains, but is held at 0.14 W/(m K).", "By the fitted force constants, the lowest optical mode at Γ is 52 cm⁻¹, with 70% of its kinetic energy on Cu and 30% on Se; and the lowest mode of the waves that double the cell, at A, is 39 cm⁻¹, moving the atoms mostly perpendicular to c, with 53% of its kinetic energy on Cu and 47% on Se. Under 40 cm⁻¹ the fit can be off by tens of cm⁻¹, and can hide a weak instability.", "At 600 K its phonons are strongly damped. Heat then also shifts their frequencies, which is left out, and can change the value by a third or more.", "A separate calculation of its harmonic spectrum, by frozen waves, found no imaginary mode at its own wavevectors."]}, "run_times": {"this_property": ["Drawing of randomly displaced supercells: 1 s on 4 vCPUs (AMD EPYC).", "r²SCAN single point, 144 runs: from 14 s (24 atoms, 3×3×3 k-mesh) to 61 s (40 atoms, 72 k-points) on 16 vCPUs, summing to 76 min.", "phono3py and FourPhonon, phonon Boltzmann transport with three-phonon scattering and randomly sampled four-phonon processes, after a fit of force constants to given forces (8 atoms, 1,331 three-phonon q-points): 3.1 min on 16 vCPUs (Intel Xeon).", "Together these used 21 vCPU-hours."]}}